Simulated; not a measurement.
{"formula": "Cu3Se2Cl2", "space_group": "P2/m", "property": "band gap", "method": {"name": "HSE06, without phonons or spin–orbit coupling", "program": "dft", "known_error": "In our tests HSE06 left no gap in two magnets that are measured to have one of about 1 eV or more."}, "notes": ["The calculation keeps the crystal's symmetry, so it could miss a gap that needs orbitals or charges to order, or atoms to pair.", "The remaining notes are on the crystal's structure and ground state.", "r²SCAN binds monovalent Cu in halides too weakly against divalent Cu and the metal, by 0.3 to 0.5 eV for each Cu atom in our tests against measurement. So it makes the real CuCl, CuBr and CuI unstable, and halides with less Cu too stable."], "caution": "The crystal's structure or ground state is in some doubt; see the notes after the results.", "values": {"band_gap_eV": 0.0, "sizes_of_the_largest_moments_within_atomic_spheres_μB": {"Cu": 0.15}}, "structure": {"cell": {"a": 6.032, "b": 3.833, "c": 6.525, "beta": 111.77}, "sites": [["Cu", "1a", 0, 0, 0], ["Cu", "2n", 0.3612, 0.5, 0.6617], ["Se", "2m", 0.3133, 0, 0.848], ["Cl", "2n", 0.2145, 0.5, 0.2835]], "relaxed_in": "r²SCAN", "starting_structure": "a calculated one from the Alexandria database"}, "ground_state": {"method": "r²SCAN", "program": "dft", "energy_above_hull_meV_per_atom": 29, "band_gap_eV": 0.0, "magnetic_order": "ferromagnetic", "kind_of_order_is_decided_in_this_method": false}, "notes_on_the_results": {"notes": ["Neither spin has a gap at the Fermi level in HSE06.", "The remaining notes are on the crystal's structure and ground state.", "The crystal's relaxation began in space group P-1 with 7 atoms in the primitive cell, and ended within 0.03 Å of the higher symmetry of space group P2/m.", "The magnetic order is undecided, since the lowest states are too close to rank with confidence. DFT often gives a metal weak moments that the real one lacks, so this one's may not be real."]}, "run_times": {"this_property": ["HSE06 single point with band energies (7 atoms, 96 k-points, bands at 7 k-points, spin-polarised): 1.9 min on 16 vCPUs (AMD EPYC).", "PBEsol+U single point (7 atoms, 16 k-points, spin-polarised): 5 s on 4 vCPUs (Intel Xeon 6975P-C).", "HSE06 single point (7 atoms, 96 k-points, spin-polarised): 30 s on 16 vCPUs (AMD EPYC).", "Together these used 39 vCPU-minutes."]}}